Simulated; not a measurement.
{"formula": "CuGeSiP3", "space_group": "Cm", "property": "surface energy and work function", "of": {"face": "(1 0 0)", "terminations": ["GeP, with CuP at 1.87 Å beneath it as cut", "SiP, with CuP at 1.78 Å beneath it as cut"]}, "method": {"name": "r²SCAN on a slab", "program": "dft", "known_error": "In our r²SCAN tests, work functions were 0.2 eV too low on average and up to 0.7 (37 faces of 16 crystals), and five elements' mean surface energies within 21% of measurement; compounds' are untested."}, "notes": ["The surface stress is rough: in our test on one face of a metal, it went from 0.8 to 1.9 N/m with the mesh and the thickness.", "The cut breaks 5.0 Ge–P (2.35 Å) and 5.0 Si–P (2.26 Å) bonds per nm², for the two new faces together.", "The slab's two sides differ, so its energy and stress are their means, and any pair of numbers is in the order of the terminations.", "The slab is bare and stoichiometric. A learned potential (PET-OMat) chose its cut and starting positions, from which r²SCAN relaxed it, with its middle held. A reconstruction may have been missed, and no other thickness was tried."], "caution": "The crystal's structure or ground state is in some doubt; see the notes after the results.", "values": {"mean_surface_energy_J_per_m2": 1.03, "work_function_eV": [4.95, 5.08], "mean_tensile_surface_stress_averaged_over_directions_N_per_m": 2.5, "outer_atoms_move_out_from_slab_middle_A": [{"P": 0.37, "Ge": -0.44}, {"P": 0.37, "Si": -0.45}]}, "structure": {"cell": {"a": 12.36, "b": 3.73, "c": 5.319, "beta": 115.37}, "sites": [["Cu", "2a", 0, 0, 0], ["Ge", "2a", 0.3354, 0, 0.3246], ["Si", "2a", 0.6616, 0, 0.6485], ["P", "2a", 0.1611, 0, 0.9029], ["P", "2a", 0.5031, 0, 0.2412], ["P", "2a", 0.8335, 0, 0.5943]], "relaxed_in": "r²SCAN", "starting_structure": "a calculated one from the Open Quantum Materials Database", "slab": {"atoms": 18, "thickness_A": 16.8, "surface_cell": {"a": 3.73, "b": 5.32, "gamma": 90.0}}}, "ground_state": {"method": "r²SCAN", "program": "dft", "energy_above_hull_meV_per_atom": 7, "magnetic_order": "none"}, "notes_on_the_results": {"notes": ["Another cut of this face gives 0.99 J/m², as the mean of its two sides.", "The remaining notes are on the crystal's structure and ground state.", "The ground state's bands, in r²SCAN, touch or overlap only slightly, and that functional can close a real gap."]}, "run_times": {"this_property": ["The learned potential PET-OMat, first guess at the structure, which DFT may not use (6 atoms): 12 s on 4 vCPUs (Intel Xeon).", "The learned potential PET-OMat, screening and relaxations of candidate slabs, 3 runs (at most 112 atoms): from 30 s (1 face) to 2.9 min (15 faces) on 16 vCPUs, summing to 4.0 min.", "r²SCAN relaxation in a fixed cell (36 atoms, 30 k-points, cell with vacuum, 6 steps): 92 s on 16 vCPUs (Intel Xeon).", "r²SCAN single point (36 atoms, 72 k-points, cell with vacuum): 2.0 min on 16 vCPUs (AMD EPYC).", "r²SCAN single point, 2 runs: 87 s (12 atoms, 1,008 k-points) and 2.1 min (6 atoms, 1,980 k-points) on 4 vCPUs.", "r²SCAN relaxation in a fixed cell (18 atoms, 70 k-points, cell with vacuum, 6 steps): 2.5 min on 4 vCPUs (Intel Xeon).", "r²SCAN relaxation in a fixed cell, 3 runs (cell with vacuum): from 32 s (18 atoms, 70 k-points, 5 steps) to 4.7 min (36 atoms, 30 k-points, 13 steps) on 16 vCPUs (Intel Xeon), summing to 6.1 min.", "r²SCAN single point (18 atoms, 165 k-points, cell with vacuum): 3.9 min on 4 vCPUs (AMD EPYC 7R43).", "r²SCAN single point, 5 runs: from 16 s (18 atoms, 165 k-points, cell with vacuum) to 2.9 min (36 atoms, 72 k-points, cell with vacuum) on 16 vCPUs, summing to 6.3 min.", "Together these used 6.0 vCPU-hours.", "These runs were for 5 cuts of its faces together."]}}